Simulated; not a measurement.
{"material": "R32 Ni₃S₂(10-11) on P6₃/mmc Pt₂B(0001)", "family": "joints between two conductors", "design": {"substrate": "Pt2B", "film": "Ni3S2", "fit": 1}, "method": "One abrupt interface between two stoichiometric slabs in vacuum, at 0 K, with the film strained to the substrate. Indices are on the axes of each space group's standard setting. Each crystal was relaxed beforehand in r²SCAN+rVV10 in VASP. The learned potential PET-MAD ranked its faces and endings, and with D3 chose the arrangement, and but for magnetic metals and some other magnets set the film's thinning and inner displacements and each slab's far face, which DFT holds as they are. r²SCAN+rVV10 in our DFT code (PAW, 480 eV, dipole correction) relaxed up to 6 Å on each side of the interface, and the same atoms of each slab alone, for up to three pairs of endings. The values are those of the pair with the highest work of separation less the cost of its two cuts, which is the potential's less what the bare slabs gain in DFT.", "check_against_measurements": {"summary": "The works were compared with published values for 30 pairs. The 6 pairs of solid elements, whose values rest on estimated surface energies, were 0.27 J/m² off (root mean square), but the 24 of a metal on a carbide, nitride or boride, mostly measured as liquid drops and then raised by 28% (the median by which the solid metals' calculated surface energies exceed their liquids' measured surface tensions), were 1.3 J/m² too high on average, and their differences hardly beat predicting none (1.15 against 1.26 J/m²). The work functions of 41 faces, nearly all of elements, were 0.31 eV off, and 0.11 eV too low on average. Works between other compounds, and the distance, are unchecked. About a fifth of the library was added after this comparison: most of its magnets, ordered alloys and semimetals, every crystal of over 24 atoms, and those with Pr, Nd or a noble gas.", "properties": {"work of separation": {"bar": "missed, with an error in a change of 1.18 J/m², against a bar of 0.45 and 1.44 for predicting no change", "least_change_taken_as_resolved": "1.45 J/m²"}, "contact potential": {"bar": "missed, with an error in a change of 0.41 eV, against a bar of 0.30 and 0.82 for predicting no change", "least_change_taken_as_resolved": "0.45 eV"}}}, "warnings": ["Nothing tests how far the two crystals would react in time, or whether this interface could be grown. Other faces, endings or oxygen contents can give very different values."], "substrate": {"formula": "Pt2B", "space_group": "P6_3/mmc", "lattice_lengths_A": [2.923, 2.923, 10.326], "face": "(0001)", "cells_in_the_ending": 1, "outer_planes_before_relaxing": "Pt, B at 1.4 Å, Pt at 2.8 Å", "on_the_relaxed_bare_face": "each element's outermost atom lies at a depth of 0.0 Å for Pt and 1.4 Å for B", "bare_work_function_eV": 5.44}, "film": {"formula": "Ni3S2", "space_group": "R32", "lattice_lengths_A": [5.659, 5.659, 7.032], "face": "(10-11)", "cells_in_the_ending": 1, "outer_planes_before_relaxing": "NiS, Ni at 1.0 Å, NiS at 2.0 Å", "on_the_relaxed_bare_face": "each element's outermost atom lies at a depth of 0.0 Å for S and 0.2 Å for Ni", "note": "The lattice lengths are the unstrained crystal's, and the bare levels the strained film's.", "bare_work_function_eV": 4.72}, "fit": "7 cells of Ni₃S₂(10-11) on 15 of Pt₂B(0001), with [2-31-1] along [1-210], in 111.0 Å² and 240 atoms; the film is strained by +0.5% and −2.4% in the plane and +1.1% along its normal", "values": {"work_of_separation_J_per_m2": 2.2, "shortest_distance_across_A": 2.31, "contact_potential_eV": -0.72}, "standard_errors": {}, "definitions": {"work_of_separation_J_per_m2": "The energy to part the interface into two relaxed slabs, with the film still strained.", "shortest_distance_across_A": "The shortest distance between an atom of the substrate and one of the film.", "contact_potential_eV": "The film's work function less the substrate's, on the bare faces that join."}, "search": ["the learned potential PET-MAD, with D3's dispersion, relaxed 32 placings, and has a work of separation of 2.10 J/m² for this one", "Pt₂B ends, before relaxing and in one cell of its face, in Pt, B at 1.4 Å, Pt at 2.8 Å", "Ni₃S₂ ends, before relaxing and in one cell of its face, in NiS, Ni at 1.0 Å, NiS at 2.0 Å", "Ni₃S₂ is chiral, and the search may have laid it in either hand"], "other_endings": [], "bonding": "shortest distance across 2.31 Å (S–Pt, the film's atom first); contacts within 1.17 times their covalent radii and 0.7 Å of both atoms' shortest: S–Pt 6.3 per nm² at 2.31–2.46 Å, Ni–Pt 11.7 per nm² at 2.48–3.00 Å", "structure": {"cell_A": [[-4.385, -7.595, 0.0], [10.231, -7.595, 0.0], [0.0, 0.0, 40.32]], "symbols": "Pt B Pt Pt B Pt Pt B Pt Pt B Pt Pt B Pt Pt B Pt Pt B Pt Pt B Pt Pt B Pt Pt B Pt Pt B Pt Pt B Pt Pt B Pt Pt B Pt Pt B Pt Pt B Pt Pt B Pt Pt B Pt Pt B Pt Pt B Pt Pt B Pt Pt B Pt Pt B Pt Pt B Pt Pt B Pt Pt B Pt Pt B Pt Pt B Pt Pt B Pt Pt B Pt Pt B Pt Pt B Pt Pt B Pt Pt B Pt Pt B Pt Pt B Pt Pt B Pt Pt B Pt Pt B Pt Pt B Pt Pt B Pt Pt B Pt Pt B Pt Pt B Pt Pt B Pt Ni S Ni S Ni Ni S Ni S Ni Ni S Ni S Ni Ni S Ni S Ni Ni S Ni S Ni Ni S Ni S Ni Ni S Ni S Ni Ni S Ni S Ni Ni S Ni S Ni Ni S Ni S Ni Ni S Ni S Ni Ni S Ni S Ni Ni S Ni S Ni Ni S Ni S Ni Ni S Ni S Ni Ni S Ni S Ni Ni S Ni S Ni Ni S Ni S Ni Ni S Ni S Ni Ni S Ni S Ni Ni S Ni S Ni", "substrate_atoms": 135, "positions_from_the_learned_potential_A": [[0.0, -8.44, 7.37], [1.47, -9.28, 8.72], [0.0, -8.44, 10.17], [1.46, -9.28, 12.54], [0.0, -8.44, 13.93], [1.46, -9.28, 15.32], [-0.01, -8.46, 17.63], [1.45, -9.31, 19.06], [-0.01, -8.51, 20.37], [-1.46, -5.91, 7.37], [0.0, -6.75, 8.72], [-1.46, -5.9, 10.17], [0.0, -6.75, 12.54], [-1.46, -5.91, 13.93], [0.0, -6.75, 15.32], [-1.46, -5.91, 17.63], [-0.05, -6.8, 19.02], [-1.51, -5.89, 20.36], [7.31, -10.97, 7.37], [-1.46, -4.22, 8.72], [7.31, -10.97, 10.17], [-1.46, -4.22, 12.54], [7.31, -10.97, 13.93], [-1.46, -4.22, 15.32], [7.33, -10.95, 17.73], [-1.41, -4.22, 19.04], [7.41, -10.9, 20.49], [4.39, -10.97, 7.37], [5.85, -11.82, 8.72], [4.39, -10.97, 10.17], [5.85, -11.81, 12.54], [4.38, -10.97, 13.93], [5.85, -11.81, 15.32], [4.41, -10.94, 17.66], [5.89, -11.75, 19.09], [4.44, -10.9, 20.42], [2.93, -8.44, 7.37], [4.39, -9.28, 8.72], [2.93, -8.44, 10.17], [4.38, -9.28, 12.54], [2.92, -8.44, 13.93], [4.38, -9.28, 15.32], [2.93, -8.44, 17.74], [4.41, -9.24, 19.09], [2.88, -8.47, 20.54], [1.46, -5.91, 7.37], [2.93, -6.75, 8.72], [1.47, -5.9, 10.17], [2.92, -6.75, 12.54], [1.46, -5.91, 13.93], [2.92, -6.75, 15.32], [1.46, -5.93, 17.72], [2.9, -6.77, 19.09], [1.37, -5.98, 20.49], [0.0, -3.38, 7.37], [1.47, -4.22, 8.72], [0.0, -3.37, 10.17], [1.46, -4.22, 12.54], [0.0, -3.38, 13.93], [1.46, -4.22, 15.32], [0.01, -3.38, 17.65], [1.48, -4.26, 19.09], [0.1, -3.39, 20.43], [8.77, -8.44, 7.37], [0.0, -1.69, 8.72], [8.77, -8.44, 10.17], [0.0, -1.69, 12.54], [8.77, -8.44, 13.93], [0.0, -1.69, 15.32], [8.78, -8.43, 17.64], [-0.02, -1.71, 19.06], [8.82, -8.37, 20.4], [5.85, -8.44, 7.37], [7.31, -9.28, 8.72], [5.85, -8.44, 10.17], [7.31, -9.28, 12.54], [5.85, -8.44, 13.93], [7.31, -9.28, 15.32], [5.87, -8.42, 17.72], [7.34, -9.24, 19.08], [5.88, -8.37, 20.48], [4.39, -5.91, 7.37], [5.85, -6.75, 8.72], [4.39, -5.9, 10.17], [5.85, -6.75, 12.54], [4.38, -5.91, 13.93], [5.85, -6.75, 15.32], [4.39, -5.91, 17.63], [5.88, -6.69, 19.03], [4.37, -5.96, 20.36], [2.93, -3.38, 7.37], [4.39, -4.22, 8.72], [2.93, -3.37, 10.17], [4.38, -4.22, 12.54], [2.92, -3.38, 13.93], [4.38, -4.22, 15.32], [2.93, -3.4, 17.72], [4.46, -4.25, 19.03], [2.98, -3.46, 20.46], [-2.92, -8.44, 7.37], [-1.46, -9.28, 8.72], [-2.92, -8.44, 10.17], [-1.46, -9.28, 12.54], [-2.92, -8.44, 13.93], [-1.46, -9.28, 15.32], [-2.93, -8.44, 17.73], [-1.47, -9.33, 19.06], [-2.92, -8.44, 20.47], [5.85, -13.51, 7.37], [-2.92, -6.75, 8.72], [5.85, -13.5, 10.17], [-2.92, -6.75, 12.54], [5.85, -13.5, 13.93], [-2.92, -6.75, 15.32], [5.85, -13.47, 17.73], [-2.94, -6.74, 19.06], [5.83, -13.43, 20.49], [7.31, -5.91, 7.37], [8.77, -6.75, 8.72], [7.31, -5.9, 10.17], [8.77, -6.75, 12.54], [7.31, -5.91, 13.93], [8.77, -6.75, 15.32], [7.33, -5.88, 17.65], [8.77, -6.73, 19.05], [7.32, -5.84, 20.42], [1.46, -10.97, 7.37], [2.93, -11.82, 8.72], [1.47, -10.97, 10.17], [2.92, -11.81, 12.54], [1.46, -10.97, 13.93], [2.92, -11.81, 15.32], [1.49, -10.97, 17.65], [2.97, -11.78, 19.06], [1.5, -11.01, 20.44], [2.02, -8.72, 32.79], [3.22, -6.94, 32.95], [1.99, -5.37, 31.93], [0.28, -6.41, 30.88], [3.91, -6.43, 30.83], [2.05, -8.87, 28.87], [3.16, -6.97, 28.84], [1.99, -5.4, 27.84], [0.32, -6.44, 26.84], [4.0, -6.41, 26.83], [2.11, -8.87, 24.83], [3.24, -6.95, 24.83], [2.05, -5.38, 23.8], [0.4, -6.36, 22.78], [0.85, -8.49, 22.74], [-0.28, -5.46, 32.79], [0.92, -3.68, 32.95], [-0.31, -2.12, 31.93], [8.22, -10.75, 30.88], [1.61, -3.17, 30.83], [-0.25, -5.62, 28.87], [0.86, -3.72, 28.84], [-0.31, -2.14, 27.84], [8.25, -10.77, 26.83], [1.69, -3.16, 26.8], [-0.16, -5.62, 24.86], [0.91, -3.7, 24.79], [-0.32, -2.16, 23.7], [8.18, -10.8, 22.79], [-1.5, -5.31, 22.81], [7.65, -9.8, 32.79], [8.86, -8.02, 32.95], [7.63, -6.46, 31.93], [5.92, -7.49, 30.88], [9.55, -7.51, 30.83], [7.69, -9.96, 28.87], [8.8, -8.06, 28.84], [7.62, -6.48, 27.84], [5.96, -7.51, 26.84], [9.61, -7.52, 26.79], [7.73, -9.96, 24.84], [8.84, -8.06, 24.74], [7.66, -6.48, 23.63], [5.94, -7.59, 22.8], [6.26, -9.75, 22.78], [5.36, -6.55, 32.79], [2.18, -12.36, 32.95], [0.94, -10.8, 31.93], [3.62, -4.24, 30.88], [2.87, -11.85, 30.83], [5.39, -6.7, 28.87], [2.11, -12.4, 28.84], [0.94, -10.82, 27.84], [3.66, -4.24, 26.82], [2.92, -11.86, 26.79], [5.49, -6.68, 24.87], [2.19, -12.38, 24.7], [1.03, -10.81, 23.61], [3.64, -4.23, 22.76], [4.12, -6.38, 22.82], [3.06, -3.29, 32.79], [-0.12, -9.11, 32.95], [-1.35, -7.54, 31.93], [-3.06, -8.58, 30.88], [0.57, -8.6, 30.83], [3.09, -3.45, 28.87], [-0.18, -9.14, 28.84], [-1.35, -7.57, 27.84], [-3.04, -8.59, 26.82], [0.64, -8.61, 26.8], [3.17, -3.43, 24.81], [-0.08, -9.15, 24.74], [-1.26, -7.58, 23.73], [-2.98, -8.62, 22.81], [1.69, -3.16, 22.75], [-3.62, -7.63, 32.79], [-2.42, -5.85, 32.95], [6.58, -11.88, 31.93], [4.88, -12.92, 30.88], [-1.73, -5.34, 30.83], [-3.59, -7.79, 28.87], [-2.48, -5.89, 28.84], [6.58, -11.91, 27.84], [4.89, -12.94, 26.82], [-1.65, -5.34, 26.82], [-3.54, -7.79, 24.82], [-2.38, -5.93, 24.81], [6.64, -11.96, 23.84], [5.01, -12.97, 22.78], [9.75, -7.51, 22.7], [4.31, -11.97, 32.79], [5.52, -10.19, 32.95], [4.28, -8.63, 31.93], [2.58, -9.66, 30.88], [6.21, -9.68, 30.83], [4.35, -12.13, 28.87], [5.45, -10.23, 28.84], [4.28, -8.65, 27.84], [2.61, -9.69, 26.83], [6.29, -9.68, 26.83], [4.38, -12.14, 24.8], [5.51, -10.26, 24.84], [4.36, -8.64, 23.89], [2.74, -9.61, 22.79], [3.17, -11.76, 22.58]], "relaxed_positions_A": [[0.0, -8.44, 7.37], [1.47, -9.28, 8.72], [0.0, -8.44, 10.17], [1.46, -9.28, 12.54], [0.0, -8.44, 13.93], [1.46, -9.28, 15.32], [-0.02, -8.46, 17.64], [1.44, -9.32, 19.04], [-0.0, -8.52, 20.35], [-1.46, -5.91, 7.37], [0.0, -6.75, 8.72], [-1.46, -5.9, 10.17], [0.0, -6.75, 12.54], [-1.46, -5.91, 13.93], [0.0, -6.75, 15.32], [-1.46, -5.89, 17.65], [-0.07, -6.8, 19.03], [-1.53, -5.83, 20.36], [7.31, -10.97, 7.37], [-1.46, -4.22, 8.72], [7.31, -10.97, 10.17], [-1.46, -4.22, 12.54], [7.31, -10.97, 13.93], [-1.46, -4.22, 15.32], [7.32, -10.92, 17.74], [-1.41, -4.19, 19.02], [7.42, -10.87, 20.49], [4.39, -10.97, 7.37], [5.85, -11.82, 8.72], [4.39, -10.97, 10.17], [5.85, -11.81, 12.54], [4.38, -10.97, 13.93], [5.85, -11.81, 15.32], [4.39, -10.94, 17.68], [5.89, -11.73, 19.1], [4.43, -10.91, 20.45], [2.93, -8.44, 7.37], [4.39, -9.28, 8.72], [2.93, -8.44, 10.17], [4.38, -9.28, 12.54], [2.92, -8.44, 13.93], [4.38, -9.28, 15.32], [2.92, -8.45, 17.76], [4.41, -9.26, 19.09], [2.87, -8.5, 20.54], [1.46, -5.91, 7.37], [2.93, -6.75, 8.72], [1.47, -5.9, 10.17], [2.92, -6.75, 12.54], [1.46, -5.91, 13.93], [2.92, -6.75, 15.32], [1.44, -5.93, 17.75], [2.89, -6.78, 19.09], [1.33, -5.99, 20.51], [0.0, -3.38, 7.37], [1.47, -4.22, 8.72], [0.0, -3.37, 10.17], [1.46, -4.22, 12.54], [0.0, -3.38, 13.93], [1.46, -4.22, 15.32], [0.01, -3.36, 17.66], [1.46, -4.26, 19.08], [0.12, -3.39, 20.45], [8.77, -8.44, 7.37], [0.0, -1.69, 8.72], [8.77, -8.44, 10.17], [0.0, -1.69, 12.54], [8.77, -8.44, 13.93], [0.0, -1.69, 15.32], [8.77, -8.41, 17.65], [-0.01, -1.7, 19.06], [8.83, -8.34, 20.38], [5.85, -8.44, 7.37], [7.31, -9.28, 8.72], [5.85, -8.44, 10.17], [7.31, -9.28, 12.54], [5.85, -8.44, 13.93], [7.31, -9.28, 15.32], [5.86, -8.41, 17.74], [7.34, -9.22, 19.07], [5.87, -8.34, 20.48], [4.39, -5.91, 7.37], [5.85, -6.75, 8.72], [4.39, -5.9, 10.17], [5.85, -6.75, 12.54], [4.38, -5.91, 13.93], [5.85, -6.75, 15.32], [4.38, -5.92, 17.66], [5.88, -6.69, 19.02], [4.36, -5.97, 20.37], [2.93, -3.38, 7.37], [4.39, -4.22, 8.72], [2.93, -3.37, 10.17], [4.38, -4.22, 12.54], [2.92, -3.38, 13.93], [4.38, -4.22, 15.32], [2.92, -3.39, 17.76], [4.43, -4.26, 19.03], [2.97, -3.47, 20.5], [-2.92, -8.44, 7.37], [-1.46, -9.28, 8.72], [-2.92, -8.44, 10.17], [-1.46, -9.28, 12.54], [-2.92, -8.44, 13.93], [-1.46, -9.28, 15.32], [-2.95, -8.42, 17.76], [-1.48, -9.3, 19.04], [-2.9, -8.43, 20.49], [5.85, -13.51, 7.37], [-2.92, -6.75, 8.72], [5.85, -13.5, 10.17], [-2.92, -6.75, 12.54], [5.85, -13.5, 13.93], [-2.92, -6.75, 15.32], [5.85, -13.43, 17.74], [-2.94, -6.72, 19.07], [5.82, -13.41, 20.5], [7.31, -5.91, 7.37], [8.77, -6.75, 8.72], [7.31, -5.9, 10.17], [8.77, -6.75, 12.54], [7.31, -5.91, 13.93], [8.77, -6.75, 15.32], [7.33, -5.87, 17.68], [8.78, -6.72, 19.04], [7.31, -5.83, 20.46], [1.46, -10.97, 7.37], [2.93, -11.82, 8.72], [1.47, -10.97, 10.17], [2.92, -11.81, 12.54], [1.46, -10.97, 13.93], [2.92, -11.81, 15.32], [1.47, -10.97, 17.68], [2.95, -11.78, 19.07], [1.47, -11.03, 20.49], [2.04, -8.73, 32.79], [3.25, -6.95, 32.94], [2.01, -5.38, 31.92], [0.31, -6.42, 30.87], [3.94, -6.43, 30.82], [2.07, -8.88, 28.86], [3.18, -6.98, 28.83], [2.01, -5.4, 27.83], [0.34, -6.45, 26.84], [4.02, -6.42, 26.82], [2.1, -8.87, 24.82], [3.22, -6.95, 24.83], [2.04, -5.39, 23.8], [0.39, -6.36, 22.74], [0.81, -8.48, 22.73], [-0.26, -5.47, 32.79], [0.95, -3.69, 32.94], [-0.28, -2.13, 31.92], [8.24, -10.76, 30.87], [1.64, -3.18, 30.82], [-0.22, -5.62, 28.86], [0.89, -3.73, 28.83], [-0.29, -2.15, 27.83], [8.27, -10.77, 26.82], [1.72, -3.17, 26.8], [-0.17, -5.61, 24.86], [0.9, -3.69, 24.8], [-0.32, -2.15, 23.71], [8.19, -10.8, 22.75], [-1.5, -5.31, 22.79], [7.68, -9.81, 32.79], [8.88, -8.03, 32.94], [7.65, -6.47, 31.92], [5.95, -7.5, 30.87], [9.57, -7.52, 30.82], [7.71, -9.96, 28.86], [8.82, -8.07, 28.83], [7.65, -6.49, 27.83], [5.98, -7.51, 26.82], [9.63, -7.53, 26.78], [7.72, -9.94, 24.82], [8.84, -8.03, 24.72], [7.66, -6.49, 23.57], [5.92, -7.58, 22.75], [6.25, -9.76, 22.76], [5.38, -6.56, 32.79], [2.2, -12.37, 32.94], [0.97, -10.81, 31.92], [3.65, -4.25, 30.87], [2.89, -11.86, 30.82], [5.42, -6.71, 28.86], [2.14, -12.41, 28.83], [0.97, -10.83, 27.83], [3.68, -4.25, 26.81], [2.94, -11.87, 26.78], [5.49, -6.66, 24.84], [2.19, -12.36, 24.67], [1.01, -10.81, 23.55], [3.61, -4.24, 22.73], [4.1, -6.38, 22.8], [3.09, -3.3, 32.79], [-0.09, -9.12, 32.94], [-1.33, -7.55, 31.92], [-3.03, -8.59, 30.87], [0.6, -8.6, 30.82], [3.12, -3.45, 28.86], [-0.16, -9.15, 28.83], [-1.33, -7.57, 27.83], [-3.02, -8.6, 26.82], [0.66, -8.62, 26.79], [3.16, -3.42, 24.79], [-0.09, -9.13, 24.74], [-1.28, -7.57, 23.74], [-2.98, -8.62, 22.79], [1.65, -3.16, 22.74], [-3.6, -7.64, 32.79], [-2.39, -5.86, 32.94], [6.61, -11.89, 31.92], [4.9, -12.93, 30.87], [-1.7, -5.35, 30.82], [-3.56, -7.79, 28.86], [-2.45, -5.9, 28.83], [6.61, -11.91, 27.83], [4.91, -12.95, 26.81], [-1.63, -5.35, 26.82], [-3.54, -7.78, 24.81], [-2.39, -5.91, 24.82], [6.64, -11.96, 23.83], [5.0, -12.94, 22.74], [9.76, -7.51, 22.68], [4.34, -11.98, 32.79], [5.54, -10.2, 32.94], [4.31, -8.64, 31.92], [2.61, -9.67, 30.87], [6.23, -9.69, 30.82], [4.37, -12.13, 28.86], [5.48, -10.24, 28.83], [4.31, -8.66, 27.83], [2.63, -9.7, 26.82], [6.3, -9.69, 26.82], [4.38, -12.14, 24.81], [5.51, -10.25, 24.82], [4.35, -8.64, 23.87], [2.71, -9.59, 22.75], [3.15, -11.76, 22.6]], "largest_force_eV_per_A": 0.021}, "run_times": ["structure search with the learned potential PET-MAD and D3 (240 atoms): 227 s on 16 vCPUs (AMD EPYC).", "r²SCAN+rVV10 relaxation of a slab in our DFT code, 3 runs (105 to 240 atoms): 82 to 971 s each on 16 vCPUs (AMD EPYC, Intel Xeon).", "r²SCAN+rVV10 single point of a slab in our DFT code (240 atoms): 402 s on 60 vCPUs (Intel Xeon).", "r²SCAN+rVV10 single point of a slab in our DFT code, 2 runs (105 to 135 atoms): 143 to 246 s each on 16 vCPUs (AMD EPYC)."]}